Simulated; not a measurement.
{"formula": "Lu4AsS3", "space_group": "I4/mmm", "property": "electric field gradients and quadrupole couplings", "method": {"name": "r²SCAN", "program": "dft", "known_error": "In our tests on 74 crystals, 83 quadrupole couplings of various elements lay typically 10% from the measured ones, and within 25% four times in five, though small ones can be far off."}, "notes": ["Spin–orbit coupling is left out, which can move the gradients at and beside Lu. In our tests it moved some heavy elements' by next to nothing, and Bi's in Bi₂Se₃ by over half."], "caution": "Some of these results are doubtful; see the notes after them.", "values": {"sites": null}, "structure": {"cell": {"a": 5.449, "c": 10.886}, "sites": [["Lu", "4c", 0, 0.5, 0], ["Lu", "4e", 0, 0, 0.2513], ["As", "2a", 0, 0, 0], ["S", "2b", 0, 0, 0.5], ["S", "4d", 0, 0.5, 0.25]], "relaxed_in": "r²SCAN", "starting_structure": "a calculated one from the Open Quantum Materials Database"}, "ground_state": {"method": "r²SCAN", "program": "dft", "energy_above_hull_meV_per_atom": 1, "magnetic_order": "none"}, "notes_on_the_results": {"notes": ["The gradients are for atoms at rest. Vzz is the tensor's principal value of largest size, in 10²¹ V/m², and η its asymmetry. C_Q is the size of eQVzz/h, for ⁷⁵As, which has spin 3/2 and Q = +311 mb (Stone, IAEA, INDC(NDS)-0833, 2021). A site's number counts its element's sites in the structure's order. None is given as a value, since a gradient at As didn't settle.", "The gradient at As didn't settle, since its Vzz of about −0.06 changes by 0.09 on a coarser mesh of k-points.", "Vzz at other sites: Lu1 −15.3, Lu2 −7.64, S1 +0.36, S2 −0.40.", "At another element's site that isn't called unsure, a coarser mesh of k-points may change the gradient by up to a quarter, or by 0.04 × 10²¹ V/m² where it is small."]}, "run_times": {"this_property": ["r²SCAN single point with electric field gradients (8 atoms, 15×15×15 k-mesh): 31 s on 16 vCPUs (Intel Xeon).", "r²SCAN single point with electric field gradients (8 atoms, 1,152 k-points): 55 s on 4 vCPUs (Intel Xeon).", "Together these used 12 vCPU-minutes."]}}